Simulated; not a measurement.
{"formula": "Cu4AuZn4", "space_group": "I4/mmm", "property": "Mössbauer parameters", "of": {"nucleus": "197Au"}, "method": {"name": "r²SCAN", "program": "dft", "known_error": "Those of linear gold(I) were 11 to 38% too small, and those of square-planar gold(III) up to 1.9 mm/s off, most of all where the measured one is near zero."}, "notes": ["Spin–orbit coupling is left out, which can move the gradients at and beside Au. In our tests it moved some heavy elements' by next to nothing, and Bi's in Bi₂Se₃ by over half."], "values": {"sites": {"Au": {"isomer_shift_mm_per_s": null, "quadrupole_splitting_mm_per_s": -0.35, "Vzz_1e21_V_per_m2": -3.28, "asymmetry": 0, "Vzz_axis": "along c"}}}, "structure": {"cell": {"a": 7.989, "c": 3.707}, "sites": [["Cu", "8h", 0.3274, 0.3274, 0], ["Au", "2a", 0, 0, 0], ["Zn", "8i", 0.3303, 0, 0]], "relaxed_in": "r²SCAN", "starting_structure": "a calculated one from the Alexandria database"}, "ground_state": {"method": "r²SCAN", "program": "dft", "energy_above_hull_meV_per_atom": 36, "magnetic_order": "none"}, "notes_on_the_results": {"notes": ["The parameters are for atoms at rest. Velocities are for the γ ray of 77.3 keV. The splitting has the sign of eQVzz, for the ground level's tabulated quadrupole moment Q of +547 mb (Stone, IAEA, INDC(NDS)-0833, 2021).", "At Au the isomer shift comes out as +2.42 mm/s.", "By Löwdin's projections in the DFT code, Au's d orbitals hold 9.76 electrons, and dxy + dx²−y² − (dxz + dyz)/2 − dz² is −0.01, with z along the axis of Vzz. These counts move charge from anions to cations, so they compare only between sites with like neighbours, and to about 0.03 electron. A positive imbalance makes Vzz more positive, but uneven p orbitals, which aren't counted, often outweigh it.", "The isomer shift is against a source in Pt, from the density at the nucleus by a straight line that is fitted to the measured shifts of 12 sites. It misses those by nearly a fifth of their range, so the shift isn't given as a value."]}, "run_times": {"this_property": ["r²SCAN single point with electric field gradients (9 atoms, 3,993 k-points): 42 s on 4 vCPUs (Intel Xeon).", "r²SCAN single point with electric field gradients on a coarser k-mesh as a check (9 atoms, 1,536 k-points): 39 s on 4 vCPUs (Intel Xeon).", "r²SCAN single point (9 atoms, 1,029 k-points): 68 s on 4 vCPUs (Intel Xeon).", "Together these used 9.9 vCPU-minutes."]}}